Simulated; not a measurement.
{"formula": "NbP4O12", "space_group": "C2/c", "property": "relaxed structure and formation energy", "method": {"name": "r²SCAN", "program": "dft", "known_error": "On oxides and halides in our tests, it missed measured formation enthalpies by 0.07 eV per atom and volumes by 1% on average. Its competing phases and elements may have used any of our builds. Put on one zero, their energies agreed within 0.13 meV per atom in nine of ten, but about one magnetic run in fifty ended in another state."}, "notes": ["A learned potential took the relaxation's first steps, and DFT finished it. No distortion of lower symmetry was looked for, except any that an order of spins or orbitals brings, so the crystal may be unstable against one.", "The hull is built from a list of measured and predicted phases of these elements, in the same method. Most of those were relaxed by a learned potential and then loosely by DFT, which in a few left the potential's cell as it was.", "In our tests the cohesive energies of 22 transition metals missed by 0.4 eV per atom on average, and a compound carries its elements' errors in proportion.", "A label such as P1 counts that element's sites, in the structure's order.", "The formation energy is relative to bcc Nb, black P (measured enthalpies usually start from red P or else from white P, which lies higher) and O₂ molecules.", "The relaxed crystal is itself among the listed phases, one from the Materials Project.", "r²SCAN can choose the wrong magnetic order, or give one to a crystal that really has none."], "caution": "Some of these results are doubtful; see the notes after them.", "structure": {"cell": {"a": 11.952, "b": 8.305, "c": 10.176, "beta": 117.49}, "sites": [["Nb", "4c", 0.25, 0.25, 0], ["P", "8f", 0.0161, 0.2392, 0.4736], ["P", "8f", 0.176, 0.002, 0.6973], ["O", "8f", 0.0444, 0.3797, 0.4109], ["O", "8f", 0.0482, 0.0938, 0.1458], ["O", "8f", 0.0689, 0.2508, 0.95], ["O", "8f", 0.1426, 0.1512, 0.5891], ["O", "8f", 0.2316, 0.3988, 0.826], ["O", "8f", 0.2168, 0.0595, 0.8518]], "relaxed_in": "r²SCAN", "before_relaxation": {"source": "a calculated one from the Materials Project", "space_group": "C2/c", "cell": {"a": 12.262, "b": 8.569, "c": 10.26, "beta": 119}, "sites": [["Nb", "4c", 0.25, 0.25, 0], ["P", "8f", 0.0072, 0.2338, 0.4689], ["P", "8f", 0.1842, 0.0043, 0.6949], ["O", "8f", 0.0325, 0.3757, 0.4104], ["O", "8f", 0.0665, 0.1017, 0.1611], ["O", "8f", 0.068, 0.2373, 0.945], ["O", "8f", 0.1351, 0.1402, 0.5734], ["O", "8f", 0.2229, 0.4087, 0.829], ["O", "8f", 0.2303, 0.072, 0.8478]]}}, "values": {"formation_energy_eV_per_atom": -2.304, "energy_above_hull_meV_per_atom": 40, "cohesive_energy_eV_per_atom": 5.48, "band_gap_eV": 0.95, "gap_is_direct": false, "least_direct_gap_eV": 0.97, "density_g_per_cm3": 3.03, "volume_Å3_per_atom": 13.18, "magnetic_order": "antiferromagnetic", "kind_of_order_is_decided_in_this_method": true, "net_moment_μB_per_formula_unit": 0.0, "dimensions_of_bonding": 3, "is_polar": false, "nearest_neighbours_Å": {"P–O": 1.44, "Nb–O": 1.98}, "neighbours": {"Nb": "6 O (2 at 1.98 and 4 at 2.09 Å) [NbO₆ octahedron, angles 84 to 96°]", "P1 and P2": "4 O at 1.44 to 1.63 Å", "O1": "1 P at 1.44 Å", "O2 and O4": "2 P at 1.58 to 1.63 Å (132 to 136° apart)", "O3, O5 and O6": "1 P at 1.49 to 1.54 Å and 1 Nb at 1.98 to 2.09 Å (P–O–Nb 132 to 149°)"}, "lowest_mixture_of_other_formulas": [{"formula": "Nb2(PO4)3", "space_group": "R-3c", "share_of_atoms": 0.5, "formation_energy_eV_per_atom": -2.595, "structure_is_from": "the Materials Project"}, {"formula": "P2O5", "space_group": "Pnma", "share_of_atoms": 0.494, "formation_energy_eV_per_atom": -2.118, "structure_is_from": "the Materials Project"}, {"formula": "P", "share_of_atoms": 0.006}], "energy_above_that_mixture_meV_per_atom": 40}, "notes_on_the_results": {"notes": ["Through its 6 O, Nb shares corners with 6 P. Through its 4 O, P1 shares corners with 1 Nb and 2 P (P–O–P 132 to 136°). Through its 4 O, P2 shares corners with 2 Nb and 2 P (P–O–P 132 to 136°).", "Another structure of this formula, one from the Materials Project in space group C2/c too but with its atoms arranged differently, lies 24 meV per atom below the crystal. That structure has a formation energy of −2.328 eV per atom and 13.2 Å³ per atom, and is listed with 34 atoms in its primitive cell. On its own mesh of k-points, that structure's gap is 1.0 eV in r²SCAN (a full calculation may find another magnetic order, and a gap that differs by about 1 eV).", "The band gap is indirect, from the zone-boundary point k = (0.5, 0.5, 0) to the zone-boundary point k = (1, 0, 0). The least direct gap lies at the zone-boundary point k = (1, 0, 0). Here k is in the reciprocal axes of the conventional cell.", "Without a U, the gap in r²SCAN of a compound with moments on an open d shell can be several times too narrow."]}, "run_times": {"relaxation_and_ground_state": ["The learned potential PET-MAD, first guess at the structure, which DFT may not use (34 atoms): 22 s on 4 vCPUs (AMD EPYC).", "r²SCAN single point, 13 runs: from 9 s (34 atoms, 48 k-points, spin-polarised, light settings) to 68 s (34 atoms, 100 k-points, spin-polarised) on 16 vCPUs, summing to 7.2 min.", "r²SCAN relaxation (34 atoms, 48 k-points, spin-polarised, 11 steps): 46 s on 16 vCPUs (Intel Xeon).", "r²SCAN single point with band energies, 2 runs (34 atoms, 100 k-points, spin-polarised): 48 s (bands at 190 k-points) and 73 s (bands at 92 k-points) on 16 vCPUs.", "Together these used 2.7 vCPU-hours."]}}